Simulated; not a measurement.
{"formula": "Ca3Fe3N5", "space_group": "P-1", "property": "surface energy and band edges", "of": {"face": "(1 0 0)", "termination": "N, with Ca at 0.24 Å beneath it as cut"}, "method": {"name": "r²SCAN on a slab, with HSE06 for the band edges that are marked so", "program": "dft", "known_error": "Magnets with a gap are untested, and on ten faces of other crystals ionisation energies were on average 0.8 eV too low in r²SCAN and 0.4 eV off in HSE06, and up to 1.7 and 1.1 too low."}, "notes": ["The slab was started in the crystal's magnetic order, and no other was tried at the face.", "The band edges are the crystal's own, and leave out the face's states in the gap.", "The moments are sizes, for each element's outermost atoms, however deep those lie. Each is within a sphere whose radius is about 0.4 of its atom's shortest bond, so a change in that bond at the face changes the value by that alone.", "The cut breaks 10.9 Ca–N (2.35 to 2.51 Å), 3.6 Fe–N (1.90 Å) and 1.8 Fe–Fe (2.48 Å) bonds per nm², besides 3.6 Ca–N (3.21 Å) contacts, for the two new faces together.", "The slab's atoms weren't shaken in DFT, so any distortion that orders the orbitals at the face may have been missed. In our tests with a U on six faces whose ions have a choice of orbitals, shaking lowered two surface energies, by 12 and 23%.", "The slab is bare and stoichiometric. A learned potential (PET-OMat) chose its cut and starting positions, from which r²SCAN relaxed it, with its middle held. A reconstruction may have been missed.", "The remaining notes are on the crystal's structure and ground state.", "r²SCAN can choose the wrong magnetic order, or give one to a crystal that really has none."], "caution": "The crystal's structure or ground state is in some doubt; see the notes after the results.", "values": {"surface_energy_J_per_m2": 1.11, "ionisation_energy_eV": 3.0, "electron_affinity_eV": 2.17, "ionisation_energy_hse06_eV": 3.59, "electron_affinity_hse06_eV": 1.45, "gap_at_face_eV": 0.66, "filled_surface_states_above_valence_top_eV": 0.17, "tensile_surface_stress_averaged_over_directions_N_per_m": 1.7, "outer_atoms_move_out_from_slab_middle_A": {"N": -0.01}, "moment_within_spheres_of_topmost_atoms_μB": {"Fe": 2.07}, "their_moment_within_spheres_in_the_crystal_μB": {"Fe": 3.0}}, "structure": {"cell": {"a": 5.647, "b": 6.917, "c": 8.356, "alpha": 107.87, "beta": 106.69, "gamma": 94.9}, "sites": [["Ca", "2i", 0.1556, 0.1637, 0.1985], ["Ca", "2i", 0.1719, 0.372, 0.8873], ["Ca", "2i", 0.3051, 0.9173, 0.6029], ["Fe", "2i", 0.1972, 0.4478, 0.5696], ["Fe", "2i", 0.3874, 0.6289, 0.291], ["Fe", "2i", 0.4073, 0.825, 0.975], ["N", "2i", 0.1099, 0.5681, 0.3793], ["N", "2i", 0.245, 0.7331, 0.1099], ["N", "2i", 0.2525, 0.027, 0.8899], ["N", "2i", 0.327, 0.1994, 0.5066], ["N", "2i", 0.4747, 0.6038, 0.7936]], "relaxed_in": "r²SCAN", "starting_structure": "a calculated one from the Materials Project", "slab": {"atoms": 132, "thickness_A": 15.9, "surface_cell": {"a": 9.07, "b": 12.37, "gamma": 78.7}}}, "ground_state": {"method": "r²SCAN", "program": "dft", "energy_above_hull_meV_per_atom": 0, "magnetic_order": "antiferromagnetic"}, "notes_on_the_results": {"notes": ["The remaining notes are on the crystal's structure and ground state.", "Without a U, the gap in r²SCAN of a compound with moments on an open d shell can be several times too narrow."]}, "run_times": {"this_property": ["The learned potential PET-OMat, first guess at the structure, which DFT may not use (44 atoms): 12 s on 4 vCPUs (AMD EPYC).", "The learned potential PET-OMat, screening and relaxations of candidate slabs, 4 runs: from 1.7 min (at most 96 atoms, 1 face) to 17 min (at most 200 atoms, 9 faces) on 16 vCPUs (AMD EPYC), summing to 29 min.", "r²SCAN relaxation in a fixed cell, 8 runs (spin-polarised, cell with vacuum): from 1.8 min (88 atoms, 6 k-points, 8 steps) to 10 min (88 atoms, 21 k-points, 6 steps) on 16 vCPUs (AMD EPYC), summing to 43 min.", "r²SCAN relaxation in a fixed cell, 2 runs (132 atoms, 21 k-points, spin-polarised, cell with vacuum, 6 steps): 9.9 to 18 min each on 32 vCPUs (AMD EPYC).", "r²SCAN single point, 15 runs (spin-polarised): from 44 s (44 atoms, 84 k-points) to 10 min (88 atoms, 40 k-points, cell with vacuum) on 16 vCPUs (AMD EPYC), summing to 67 min.", "r²SCAN single point, 4 runs (132 atoms, 40 k-points, spin-polarised, cell with vacuum): 12 to 26 min each on 32 vCPUs (Intel Xeon), summing to 74 min.", "r²SCAN single point with band energies, 4 runs (spin-polarised): from 19 s (44 atoms, 16 k-points, bands at 1 k-point) to 16 min (176 atoms, 12 k-points, bands at 17 k-points, cell with vacuum) on 16 vCPUs (AMD EPYC), summing to 25 min.", "HSE06 single point with band energies (44 atoms, 16 k-points, bands at 4 k-points, spin-polarised): 82 s on 32 vCPUs (AMD EPYC).", "HSE06 single point, 2 runs (88 atoms, spin-polarised, cell with vacuum): 13 min (4 k-points) and 33 min (8 k-points) on 16 vCPUs (AMD EPYC).", "HSE06 single point (88 atoms, 8 k-points, spin-polarised, cell with vacuum): 19 min on 32 vCPUs (AMD EPYC).", "Together these used 121 vCPU-hours.", "These runs were for 4 cuts of its faces together."]}}